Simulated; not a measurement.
{"material": "amorphous SiO₂/largely crystalline HfO₂ with an oxide layer of Bi", "family": "dipole layers between amorphous silica and largely crystalline hafnia", "design": {"dopant": "Bi", "codopant": null, "share": 50}, "added_cations_1e14_per_cm2": {"Bi": 7.26}, "method": "Learned potentials made this structure. NEP89 quenched the two films, and PET-MAD relaxed them, and then, with every mass set to 25 u, melted the middle of the stack at 5000 K, held it at 3200 K for 4.5 ps, cooled it to 1400 K in 9 ps and then to 100 K, and relaxed it. r²SCAN at 500 eV (PAW, Γ point, dipole correction) then relaxed it for up to 12 steps, towards 0.12 eV/Å. Atoms tagged 0 stayed where the potentials put them, and those tagged 2 moved as one body. The undoped stacks' and crystalline oxides' values were calculated beforehand in the DFT code, with the same PAW files. A threshold shift is the vacuum step of a blank, which is the same stack with a layer of HfO₂, less this stack's.", "check_against_measurements": "This method missed its check: for six elements, differences between mean shifts were 0.32 V off, where 0.25 was allowed and predicting no change gives 0.44. That supports a large change's direction, and not its size. The other quantities are unchecked. No measured shift was compared for Bi.", "limits": "There is no silicon channel, gate metal or fixed charge, and the layer was put at the interface by hand. The potentials have no explicit long-range electrostatics. PET-MAD's energies favour large dipoles more than r²SCAN's do, so it probably exaggerates differences between layers. The slab's free faces can set its gap. The melt's height is fixed by an assumed volume for each oxide, which the added thickness mostly repeats.", "note": "This is one small glass. Its step scatters from glass to glass by 0.6 to 1.2 V, depending on the layer, so only the mean of many is a prediction. A state's shares are as the DFT code divides it among the atoms, and another division would give other shares.", "zero_of_the_shifts": "The blank only adds HfO₂ to HfO₂, which should shift nothing, yet its vacuum step lies 0.26 ± 0.05 V from that of the stack with no layer, for an unknown cause. So the zero of these shifts is unsure by about that much, and those from the blank were mostly more negative than the measured ones.", "threshold_shift_of_all_cells_V": {"mean": -0.673, "standard_error": 0.064, "cells": 128, "mean_from_the_stack_with_no_layer": -0.408}, "r2SCAN": {"vacuum_step_hafnia_less_silica_eV": -1.83, "slab_gap_eV": 3.845, "highest_filled_state_shares": {"O": 0.87, "Si": 0.03, "Hf": 0.0, "Bi": 0.1}, "lowest_empty_state_shares": {"O": 0.44, "Si": 0.02, "Hf": 0.04, "Bi": 0.5}, "threshold_shift_V": 0.286, "largest_force_left_eV_per_angstrom": 0.088, "dopants": {"Bi": {"effective_coordination_number": 3.25, "oxygen_bond_angstrom": 2.149, "share_of_its_oxygens_on_Si": 0.81, "share_of_its_oxygens_on_Hf": 0.31}}, "Si_O_Si_bridges": 37, "oxygens_on_one_Si": 22, "O_O_bonds": 0}, "structure_from_the_learned_potentials": {"cell_angstrom": [10.5, 10.5, 30.0], "elements": "O Si Si Si O O O Si O O O O O O O Si O O Si Si O O Si O O Si O O Si O Si O Si O Si O O O Si O O O O O Si Si O O O Si O O O O Si O O Si O O O O O Si O Si O Si Si Si O O O O O Hf O Hf O O Hf Hf Hf Hf Hf O O O Hf O O O O Hf O Hf O O O O O O O O O O O O O Hf O Hf Hf O Hf Hf O O O O Hf Hf O O O Hf O O Hf O Hf Hf Hf O O O Hf O O O O Hf O O O O Bi O Bi Bi O O Bi Bi O O Bi O Bi O O O O Bi", "tags": "11101010011010101100010010001110100001111110111101101010100001010011101011112111111121212122222122121222122212212221111121112221112222112212212111111111111111111111", "positions_angstrom": [[10.173, 8.046, 19.002], [7.687, 9.398, 10.314], [0.059, 0.97, 15.853], [6.634, 8.382, 7.607], [2.631, 3.318, 16.076], [3.826, 2.789, 8.922], [9.144, 9.965, 9.869], [9.465, 2.589, 8.375], [0.504, 2.255, 7.911], [7.58, 9.902, 13.722], [2.421, 7.341, 9.869], [0.215, 10.23, 7.869], [4.848, 9.977, 13.606], [9.564, 5.928, 6.188], [7.099, 0.052, 11.306], [0.152, 10.073, 6.233], [4.259, 9.07, 10.725], [4.98, 3.986, 11.007], [8.408, 1.641, 5.938], [4.251, 2.934, 7.382], [5.741, 6.997, 7.609], [1.757, 6.485, 17.104], [5.97, 5.375, 7.53], [7.142, 5.053, 6.466], [8.009, 8.015, 11.124], [5.689, 0.572, 6.2], [8.088, 7.968, 7.064], [10.138, 7.206, 8.498], [9.879, 0.745, 10.565], [3.248, 6.539, 14.9], [5.837, 5.218, 10.436], [8.391, 1.663, 7.573], [3.872, 2.895, 10.536], [6.766, 9.087, 9.049], [2.854, 0.858, 6.246], [1.548, 0.157, 5.574], [4.211, 0.313, 5.53], [0.978, 0.7, 10.118], [2.475, 6.532, 13.457], [2.668, 8.769, 16.264], [4.911, 6.529, 10.273], [2.396, 3.357, 11.0], [0.514, 5.262, 10.876], [4.683, 4.481, 7.083], [7.472, 6.978, 12.261], [3.042, 7.214, 16.383], [4.52, 6.988, 17.152], [9.328, 2.156, 9.945], [3.076, 2.492, 6.321], [3.795, 3.131, 17.172], [2.167, 5.015, 13.006], [6.43, 4.784, 8.966], [1.109, 7.407, 13.506], [9.149, 4.119, 7.978], [6.157, 9.08, 13.926], [2.651, 0.53, 7.856], [10.033, 0.293, 19.051], [9.586, 7.378, 6.965], [9.504, 0.503, 5.54], [8.792, 3.213, 5.539], [6.974, 1.133, 5.35], [4.286, 1.489, 11.195], [6.045, 9.573, 6.694], [7.951, 0.564, 12.629], [5.433, 1.809, 7.237], [8.686, 4.574, 6.485], [9.547, 0.549, 12.139], [1.322, 4.243, 11.827], [3.739, 7.529, 10.764], [1.196, 0.878, 8.49], [6.996, 5.608, 11.518], [10.424, 8.464, 6.067], [8.434, 2.75, 21.022], [6.595, 5.631, 18.662], [1.453, 2.72, 20.864], [8.482, 6.794, 19.122], [10.151, 1.314, 22.835], [3.136, 4.151, 20.518], [6.18, 8.625, 15.481], [10.087, 2.79, 18.972], [4.996, 1.423, 19.24], [10.147, 4.158, 20.479], [10.119, 9.35, 20.541], [6.662, 9.371, 20.554], [6.651, 5.093, 24.224], [8.354, 5.25, 20.546], [4.902, 9.045, 24.588], [8.649, 6.572, 13.294], [4.902, 7.677, 23.118], [1.207, 1.086, 17.106], [3.147, 3.842, 22.638], [6.651, 6.56, 22.829], [10.154, 3.842, 22.641], [10.15, 5.091, 24.227], [3.149, 1.313, 22.833], [8.409, 1.492, 19.458], [4.898, 3.795, 24.588], [1.404, 9.041, 24.59], [4.978, 5.262, 20.718], [10.15, 6.561, 22.834], [6.623, 8.116, 18.977], [1.403, 3.794, 24.6], [1.4, 0.984, 24.65], [8.401, 0.988, 24.649], [10.154, 2.549, 15.481], [8.397, 6.239, 24.647], [6.658, 3.84, 22.641], [4.902, 0.986, 24.642], [3.12, 8.105, 19.09], [4.902, 2.426, 23.117], [6.658, 9.09, 22.635], [1.291, 1.378, 19.241], [1.4, 7.676, 23.115], [1.4, 6.238, 24.648], [8.402, 7.678, 23.116], [1.407, 6.762, 19.288], [4.818, 2.713, 20.875], [8.36, 0.024, 20.876], [4.952, 10.481, 20.718], [1.37, 7.978, 20.984], [10.151, 10.338, 24.221], [3.124, 9.453, 20.546], [1.339, 10.494, 20.756], [10.318, 5.283, 15.15], [3.153, 6.562, 22.833], [6.653, 10.341, 24.22], [10.153, 9.09, 22.634], [6.741, 0.289, 18.914], [6.645, 4.147, 20.484], [8.398, 7.951, 20.91], [1.4, 2.429, 23.124], [8.403, 2.43, 23.122], [3.15, 10.338, 24.22], [8.406, 3.796, 24.599], [3.131, 0.442, 19.085], [6.729, 2.764, 19.052], [3.15, 5.09, 24.225], [6.655, 1.312, 22.83], [1.044, 0.315, 14.726], [4.903, 6.238, 24.65], [8.404, 9.044, 24.591], [4.81, 6.812, 19.336], [3.15, 9.09, 22.633], [4.919, 7.979, 20.994], [9.252, 0.124, 16.205], [3.093, 3.024, 18.726], [9.967, 7.315, 14.811], [1.352, 5.263, 20.761], [7.583, 9.295, 16.954], [6.182, 5.787, 16.528], [7.715, 2.026, 13.201], [3.15, 5.621, 19.133], [9.163, 3.562, 13.735], [0.395, 7.304, 10.401], [4.563, 1.684, 17.189], [3.414, 7.247, 12.353], [3.4, 10.369, 12.066], [0.294, 3.192, 12.528], [0.762, 4.252, 16.738], [6.24, 7.715, 13.024], [10.198, 5.535, 18.852], [4.913, 4.247, 17.053], [8.267, 7.207, 17.054], [2.904, 0.272, 15.798]]}, "structure_after_r2SCAN": {"cell_angstrom": [10.5, 10.5, 30.0], "elements": "O Si Si Si O O O Si O O O O O O O Si O O Si Si O O Si O O Si O O Si O Si O Si O Si O O O Si O O O O O Si Si O O O Si O O O O Si O O Si O O O O O Si O Si O Si Si Si O O O O O Hf O Hf O O Hf Hf Hf Hf Hf O O O Hf O O O O Hf O Hf O O O O O O O O O O O O O Hf O Hf Hf O Hf Hf O O O O Hf Hf O O O Hf O O Hf O Hf Hf Hf O O O Hf O O O O Hf O O O O Bi O Bi Bi O O Bi Bi O O Bi O Bi O O O O Bi", "tags": "11101010011010101100010010001110100001111110111101101010100001010011101011112111111121212122222122121222122212212221111121112221112222112212212111111111111111111111", "positions_angstrom": [[9.923, 8.321, 18.884], [7.694, 9.412, 10.296], [-0.126, 1.12, 15.751], [6.634, 8.382, 7.607], [2.412, 3.506, 15.939], [3.826, 2.789, 8.922], [9.152, 9.974, 9.856], [9.465, 2.589, 8.375], [0.504, 2.255, 7.911], [7.521, 9.904, 13.691], [2.413, 7.286, 9.785], [0.215, 10.23, 7.869], [4.8, 10.045, 13.486], [9.564, 5.928, 6.188], [7.096, 0.064, 11.284], [0.152, 10.073, 6.233], [4.225, 9.075, 10.617], [4.957, 3.995, 11.011], [8.408, 1.641, 5.938], [4.251, 2.934, 7.382], [5.741, 6.997, 7.609], [1.534, 6.773, 16.982], [5.97, 5.375, 7.53], [7.142, 5.053, 6.466], [8.02, 8.023, 11.091], [5.689, 0.572, 6.2], [8.088, 7.968, 7.064], [10.138, 7.206, 8.498], [9.882, 0.747, 10.565], [3.11, 6.687, 14.835], [5.825, 5.215, 10.43], [8.391, 1.663, 7.573], [3.841, 2.91, 10.534], [6.766, 9.087, 9.049], [2.854, 0.858, 6.246], [1.548, 0.157, 5.574], [4.211, 0.313, 5.53], [0.984, 0.694, 10.119], [2.383, 6.613, 13.376], [2.506, 9.002, 16.046], [4.907, 6.529, 10.262], [2.361, 3.372, 11.0], [0.467, 5.279, 10.844], [4.683, 4.481, 7.083], [7.428, 7.015, 12.218], [2.849, 7.45, 16.268], [4.306, 7.24, 17.063], [9.332, 2.159, 9.948], [3.076, 2.492, 6.321], [3.577, 3.386, 17.05], [2.122, 5.079, 12.96], [6.43, 4.784, 8.966], [1.002, 7.467, 13.373], [9.149, 4.119, 7.978], [6.068, 9.11, 13.82], [2.651, 0.53, 7.856], [9.79, 0.562, 18.94], [9.586, 7.378, 6.965], [9.504, 0.503, 5.54], [8.792, 3.213, 5.539], [6.974, 1.133, 5.35], [4.249, 1.506, 11.197], [6.045, 9.573, 6.694], [7.938, 0.571, 12.613], [5.433, 1.809, 7.237], [8.686, 4.574, 6.485], [9.534, 0.537, 12.133], [1.277, 4.271, 11.807], [3.715, 7.533, 10.688], [1.196, 0.878, 8.49], [6.989, 5.609, 11.513], [10.424, 8.464, 6.067], [8.196, 3.04, 20.902], [6.37, 5.89, 18.55], [1.212, 3.008, 20.746], [8.25, 7.05, 19.029], [9.903, 1.626, 22.717], [2.895, 4.439, 20.397], [6.045, 8.639, 15.371], [9.854, 3.058, 18.855], [4.774, 1.704, 19.135], [9.912, 4.437, 20.359], [9.882, 9.627, 20.422], [6.424, 9.655, 20.431], [6.403, 5.405, 24.105], [8.115, 5.535, 20.453], [4.654, 9.357, 24.47], [8.562, 6.666, 13.308], [4.654, 7.989, 23.0], [1.012, 1.274, 17.002], [2.898, 4.154, 22.52], [6.402, 6.873, 22.711], [9.906, 4.154, 22.523], [9.902, 5.403, 24.108], [2.9, 1.625, 22.714], [8.168, 1.762, 19.355], [4.65, 4.108, 24.47], [1.155, 9.354, 24.471], [4.741, 5.556, 20.606], [9.902, 6.873, 22.715], [6.393, 8.387, 18.856], [1.155, 4.107, 24.482], [1.152, 1.296, 24.532], [8.152, 1.3, 24.531], [9.916, 2.702, 15.438], [8.149, 6.552, 24.529], [6.41, 4.152, 22.522], [4.654, 1.298, 24.524], [2.884, 8.39, 18.964], [4.653, 2.739, 22.999], [6.41, 9.402, 22.516], [1.057, 1.639, 19.136], [1.152, 7.988, 22.997], [1.151, 6.55, 24.529], [8.153, 7.99, 22.997], [1.167, 7.038, 19.155], [4.574, 3.011, 20.756], [8.117, 0.313, 20.771], [4.724, 10.778, 20.61], [1.13, 8.265, 20.857], [9.903, 10.65, 24.103], [2.893, 9.734, 20.424], [1.1, 10.776, 20.644], [10.19, 5.396, 15.057], [2.904, 6.874, 22.715], [6.405, 10.654, 24.101], [9.905, 9.403, 22.516], [6.509, 0.56, 18.798], [6.404, 4.438, 20.364], [8.152, 8.24, 20.796], [1.152, 2.741, 23.006], [8.155, 2.743, 23.004], [2.902, 10.65, 24.101], [8.158, 4.108, 24.481], [2.904, 0.727, 18.989], [6.494, 3.043, 18.947], [2.902, 5.403, 24.106], [6.406, 1.625, 22.712], [0.868, 0.526, 14.607], [4.654, 6.55, 24.532], [8.156, 9.357, 24.473], [4.574, 7.087, 19.216], [2.902, 9.402, 22.514], [4.675, 8.277, 20.868], [9.114, 0.196, 16.061], [2.854, 3.31, 18.593], [9.916, 7.447, 14.76], [1.109, 5.55, 20.635], [7.392, 9.492, 16.818], [5.974, 6.05, 16.394], [7.711, 2.029, 13.199], [2.913, 5.901, 19.021], [9.032, 3.694, 13.617], [0.407, 7.322, 10.379], [4.349, 1.942, 17.086], [3.344, 7.316, 12.281], [3.342, 10.353, 11.966], [0.228, 3.256, 12.532], [0.553, 4.365, 16.653], [6.156, 7.755, 12.908], [9.951, 5.799, 18.74], [4.668, 4.523, 16.934], [8.059, 7.429, 16.955], [2.718, 0.526, 15.655]]}, "run_times": ["melt and quench of 2 cells with the learned potential PET-MAD, 64 runs (164 atoms): 2,056 to 6,137 s each on 4 vCPUs (AMD EPYC, Intel Xeon).", "r²SCAN relaxation, 128 runs (164 atoms): 102 to 1,683 s each on 16 vCPUs (AMD EPYC, Intel Xeon).", "HSE06 single point, 4 runs (164 atoms): 392 to 1,036 s each on 16 vCPUs (AMD EPYC, Intel Xeon)."]}